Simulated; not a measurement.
{"formula": "Ba2NiRuO6", "space_group": "P6_3/mmc", "property": "Mössbauer parameters", "of": {"nucleus": "99Ru"}, "method": {"name": "r²SCAN", "program": "dft", "known_error": "In our tests its isomer shifts missed 11 measured ones by 0.06 mm/s on average, of a range of 1.9."}, "notes": ["The parameters are for atoms at rest. Velocities are for the γ ray of 89.4 keV. They are calculated without the U, on the structure and in the magnetic order that r²SCAN+U gave. The coupling is eQVzz, for the excited level's tabulated quadrupole moment Q of +231 mb (Stone, IAEA, INDC(NDS)-0833, 2021).", "The hyperfine field rests on the calculated magnetic order, leaves out its orbital and dipolar parts, which can be as large, and isn't given as a value. In our tests on two oxides, with parallel spins, it was 0.9 and 2.9 times the measured one.", "The isomer shift is against Ru metal, from the density at the nucleus by a straight line that is fitted to the measured shifts of 11 sites. Four of those are complex ions, which we calculated in salts of our own choice. We haven't compared this nucleus's calculated couplings with measured ones.", "The gradients are those of the magnetic state, whose order, uneven filling of the orbitals or slight distortion can give a site a gradient or an asymmetry that the structure's symmetry forbids.", "The gradient at Ru depends on how its open d shell is filled, which spin–orbit coupling, left out here, can change. In our tests on four salts of Fe with nearly degenerate d orbitals, the splittings were mostly 1.6 to 3 times too large.", "The remaining notes are on the crystal's structure and ground state.", "r²SCAN+U can choose the wrong magnetic order, or give one to a crystal that really has none."], "caution": "The crystal's structure or ground state is in some doubt; see the notes after the results.", "values": {"sites": {"Ru": {"isomer_shift_mm_per_s": 0.05, "quadrupole_coupling_mm_per_s": 0.04, "Vzz_1e21_V_per_m2": 0.54, "asymmetry": 0, "Vzz_axis": "along c", "contact_hyperfine_field_T": null}}}, "structure": {"cell": {"a": 5.696, "c": 18.943}, "sites": [["Ba", "2a", 0, 0, 0], ["Ba", "2c", "1/3", "2/3", 0.25], ["Ba", "4f", "1/3", "2/3", 0.6193], ["Ni", "4f", "1/3", "2/3", 0.058], ["Ru", "4e", 0, 0, 0.1775], ["O", "6g", 0.5, 0, 0], ["O", "6h", 0.8511, 0.7022, 0.25], ["O", "12k", 0.1643, 0.3286, 0.1257]], "relaxed_in": "r²SCAN+U (U = 2.4 eV on Ni)", "starting_structure": "a calculated one from the Materials Project"}, "ground_state": {"method": "r²SCAN+U", "program": "dft", "energy_above_hull_meV_per_atom": 55, "magnetic_order": "antiferromagnetic", "kind_of_order_is_decided_in_this_method": false}, "notes_on_the_results": {"notes": ["At Ru the calculation gives a contact hyperfine field of size 39.4 T.", "By Löwdin's projections, Ru's d orbitals hold 6.05 electrons, and dxy + dx²−y² − (dxz + dyz)/2 − dz² is +0.03, with z along the axis of Vzz. These counts move charge from anions to cations, so they compare only between sites with like neighbours, and to about 0.03 electron. A positive imbalance makes Vzz more positive, but uneven p orbitals, which aren't counted, often outweigh it.", "The remaining notes are on the crystal's structure and ground state.", "Another structure of this formula, one from Alexandria in space group Fm-3m, lies 33 meV per atom below the crystal.", "The magnetic order is undecided, since the lowest states are too close to rank with confidence.", "The Ru ions lie on a symmetry axis and, by a rough count from the net moment, may have their d level partly filled, and no run started from a Jahn–Teller distortion that alternates from ion to ion. So r²SCAN+U could have missed a gap that needs such a distortion, or an order of the orbitals or charges.", "The electrons with a U may settle in several states, and this is the lowest that a search found in this cell.", "The ground state's Fermi level lies about 0.8 eV below a gap of about 0.4 eV, with 4 holes between them for every 40 atoms.", "The crystal comes out as a metal with its U, which suits insulators: a U favours moments, and an order of charges or orbitals that would open a gap can be missed.", "The ground state leaves out spin–orbit coupling, which is strong on Ru, and can change or remove the moments, and with them the order and any gap."]}, "run_times": {"this_property": ["r²SCAN single point, 3 runs (40 atoms, spin-polarised): from 28 s (32 k-points) to 2.7 min (243 k-points) on 16 vCPUs (Intel Xeon), summing to 5.8 min.", "r²SCAN single point with electric field gradients, 2 runs (40 atoms, spin-polarised): 2.1 min (243 k-points) and 2.5 min (192 k-points) on 16 vCPUs (Intel Xeon).", "Together these used 2.8 vCPU-hours."]}}